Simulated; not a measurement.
{"formula": "LaGaO3", "space_group": "R-3c", "property": "elastic stiffness", "method": {"name": "r²SCAN, from the stresses under small strains with the atoms relaxed, at 0 K", "program": "dft", "known_error": "In our tests of r²SCAN on semiconductors and insulators without moments, the bulk modulus was typically 6% from the measured one (167 crystals), and the shear modulus 4%, mostly too high (57)."}, "notes": ["The remaining notes are on the crystal's structure and ground state.", "The gap in r²SCAN is typically 20 to 30% too narrow, by our tests."], "caution": "Some of these results are doubtful; see the notes after them.", "structure": {"cell": {"a": 5.531, "c": 13.351}, "sites": [["La", "6a", 0, 0, 0.25], ["Ga", "6b", 0, 0, 0], ["O", "18e", 0.4389, 0, 0.25]], "relaxed_in": "r²SCAN", "starting_structure": "a calculated one from the Materials Project"}, "values": {"bulk_modulus_GPa": null, "shear_modulus_GPa": null, "young_modulus_GPa": null, "poisson_ratio": null, "elastically_stable": null, "elastic_constants_GPa": null, "density_g_per_cm3": 7.23}, "measured": ["Measured on LaGaO3 (perovskite, Pnma): density 7.208 g/cm³ (from unit-cell volume)."], "ground_state": {"method": "r²SCAN", "program": "dft", "energy_above_hull_meV_per_atom": 0, "magnetic_order": "none"}, "notes_on_the_results": {"notes": ["A strain of about 1% moves atoms by up to 0.17 Å, too far for the stresses to be taken as linear in it, so there are no reliable elastic constants. The crystal is very soft along that motion, or unstable. Atoms of the site O move furthest, one of them roughly along [11−1], under the strain ε₃ = +1%, ε₄ = +0.7%, ε₅ = −1.3% (x along a and y in the plane of a and b).", "A linear fit to the stresses all the same gives, in GPa, C₁₁ = 315, C₁₂ = 143, C₁₃ = 120, C₃₃ = 299, C₄₄ = 89.1, C₁₄ = 33.7 (atoms relaxed under strains of about 1%, x along a and y in the plane of a and b). Hill's mean of those gives a bulk modulus of 188 GPa and a shear modulus of 83.7 GPa. These numbers may be far off, and don't count as results."]}, "run_times": {"this_property": ["r²SCAN relaxation in a fixed cell for the elastic constants, 4 runs (10 atoms, 196 k-points): from 23 s (8 steps) to 65 s (12 steps) on 16 vCPUs, summing to 2.8 min."]}}